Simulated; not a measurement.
{"formula": "Au6Sn2Bi", "space_group": "C2/c", "property": "relaxed structure and formation energy", "method": {"name": "r²SCAN", "program": "dft", "known_error": "On alloys and other crystals with few anions or none in our tests, it missed measured formation enthalpies by 0.05 eV per atom and volumes by 1.5% on average. Its competing phases and elements may have used any of our builds. Put on one zero, their energies agreed within 0.13 meV per atom in nine of ten, but about one magnetic run in fifty ended in another state."}, "notes": ["A learned potential took the relaxation's first steps, and DFT finished it. No distortion of lower symmetry was looked for, except any that an order of spins or orbitals brings, so the crystal may be unstable against one.", "The values with spin–orbit coupling rest on a further run, with no atom moved. All the others leave it out. In our tests on four compounds of Pb, formation energies lay 0.12 eV per atom below measured enthalpies on average without the coupling, and 0.03 below with it.", "The hull is built from a list of measured and predicted phases of these elements, in the same method. Most of those were relaxed by a learned potential and then loosely by DFT, which in a few left the potential's cell as it was.", "In our tests the cohesive energies of 22 transition metals missed by 0.4 eV per atom on average, and a compound carries its elements' errors in proportion.", "Without spin–orbit coupling, which lowers free atoms of Tl, Pb, Bi and Po, the cohesive energy is too high.", "The states at the Fermi level are averaged over about 0.1 eV.", "A label such as Au1 counts that element's sites, in the structure's order.", "The formation energy is relative to fcc Au, grey Sn and rhombohedral Bi.", "Our list of phases has no other structure of this formula, so none was compared.", "r²SCAN puts grey tin, the reference for Sn, about 0.1 eV per atom too far below white tin, the metal (against the real difference in Mehl et al., arXiv:2010.07168). So a metal's formation energy can be about 0.1 eV too high for each Sn atom, as our fit to measured intermetallics also finds, with a wide scatter. That changes its energy above the hull only where elemental Sn is a competing phase."], "structure": {"cell": {"a": 11.645, "b": 9.378, "c": 7.883, "beta": 112.79}, "sites": [["Au", "8f", 0.0787, 0.0929, 0.4372], ["Au", "8f", 0.0981, 0.3339, 0.6656], ["Au", "8f", 0.1405, 0.212, 0.0335], ["Sn", "8f", 0.2294, 0.0422, 0.7963], ["Bi", "4e", 0, 0.3863, 0.25]], "relaxed_in": "r²SCAN", "before_relaxation": {"source": "a calculated one from the Alexandria database", "space_group": "C2/c", "cell": {"a": 11.799, "b": 9.646, "c": 7.736, "beta": 112.19}, "sites": [["Au", "8f", 0.0785, 0.0929, 0.4411], ["Au", "8f", 0.097, 0.333, 0.6711], ["Au", "8f", 0.1423, 0.2114, 0.0449], ["Sn", "8f", 0.234, 0.0387, 0.8048], ["Bi", "4e", 0, 0.3844, 0.25]]}}, "values": {"formation_energy_eV_per_atom": 0.0, "energy_above_hull_meV_per_atom": 62, "cohesive_energy_eV_per_atom": 3.26, "band_gap_eV": 0.0, "states_at_fermi_level_per_eV_per_atom": 0.34, "unenhanced_sommerfeld_coefficient_mJ_per_K2_per_mol_of_atoms": 0.8, "density_g_per_cm3": 13.63, "volume_Å3_per_atom": 22.05, "magnetic_order": "none", "formation_energy_with_spin_orbit_eV_per_atom": 0.02, "band_gap_with_spin_orbit_eV": 0.0, "states_at_fermi_level_with_spin_orbit_per_eV_per_atom": 0.35, "dimensions_of_bonding": 3, "is_polar": false, "nearest_neighbours_Å": {"Au–Sn": 2.73, "Au–Bi": 3.04}, "neighbours": {"Au1": "2 Sn at 2.73 Å, 5 Au at 2.81 to 2.97 Å and 1 Bi at 3.09 Å", "Au2": "2 Sn at 2.73 and 3.11 Å, 5 Au at 2.84 to 3.08 Å and 2 Bi at 3.04 and 3.06 Å", "Au3": "3 Sn (1 at 2.80, 1 at 2.93 and 1 at 3.06 Å), 6 Au at 2.85 to 3.08 Å and 1 Bi at 3.23 Å", "Sn": "7 Au at 2.73 to 3.11 Å and 1 Bi at 3.38 Å", "Bi": "8 Au at 3.04 to 3.23 Å and 2 Sn at 3.38 Å"}, "lowest_mixture_of_other_formulas": [{"formula": "Au2SnBi", "space_group": "Pmmn", "share_of_atoms": 0.444, "formation_energy_eV_per_atom": -0.075, "structure_is_from": "Alexandria"}, {"formula": "Au", "share_of_atoms": 0.333}, {"formula": "AuSn", "space_group": "P6_3/mmc", "share_of_atoms": 0.222, "formation_energy_eV_per_atom": -0.13, "structure_is_from": "the Materials Project"}], "energy_above_that_mixture_meV_per_atom": 62}, "notes_on_the_results": {"notes": ["No lower state came from starting with parallel spins."]}, "run_times": {"relaxation_and_ground_state": ["The learned potential PET-MAD, first guess at the structure, which DFT may not use (18 atoms): 14 s on 4 vCPUs (AMD EPYC).", "r²SCAN single point (18 atoms, 24 k-points, spin-polarised): 32 s on 4 vCPUs (Intel Xeon).", "r²SCAN single point, 4 runs (18 atoms): from 14 s (105 k-points, light settings) to 34 s (245 k-points) on 16 vCPUs (Intel Xeon), summing to 99 s.", "r²SCAN relaxation, 2 runs (18 atoms, 6 steps): 28 s (100 k-points) and 1.8 min (245 k-points) on 16 vCPUs (Intel Xeon).", "r²SCAN single point with band energies (18 atoms, 120 k-points, bands at 172 k-points): 63 s on 16 vCPUs (Intel Xeon).", "r²SCAN single point with density of states (18 atoms, 48 k-points, 384-point k-mesh for the density of states): 30 s on 16 vCPUs (Intel Xeon).", "r²SCAN+SOC single point with density of states (18 atoms, 48 k-points, 384-point k-mesh for the density of states): 2.4 min on 16 vCPUs (Intel Xeon).", "Together these used 2.2 vCPU-hours."]}}